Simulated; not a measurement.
{"formula": "AgCuSn2Te4", "space_group": "Fmm2", "property": "relaxed structure and formation energy", "method": {"name": "r²SCAN+rVV10", "program": "dft"}, "notes": ["A learned potential took the relaxation's first steps, and DFT finished it. No distortion of lower symmetry was looked for, except any that an order of spins or orbitals brings, so the crystal may be unstable against one.", "The values with spin–orbit coupling rest on a further run, with no atom moved. All the others leave it out.", "The hull is built from a list of measured and predicted phases of these elements, in the same method. Most of those were relaxed by a learned potential and then loosely by DFT, which in a few left the potential's cell as it was.", "In our tests the cohesive energies of 22 transition metals missed by 0.4 eV per atom on average, and a compound carries its elements' errors in proportion.", "The states at the Fermi level are averaged over about 0.1 eV.", "A label such as Te1 counts that element's sites, in the structure's order.", "The formation energy is relative to fcc Ag, fcc Cu, grey Sn and trigonal Te.", "Our list of phases has no other structure of this formula, so none was compared.", "r²SCAN+rVV10 puts Cu's and Ag's filled d levels too high, so such a compound's gap is typically 0.6 to 1.1 eV too narrow, and can close."], "structure": {"cell": {"a": 8.866, "b": 10.718, "c": 10.409}, "sites": [["Ag", "4a", 0, 0, 0], ["Cu", "4a", 0, 0, 0.5017], ["Sn", "8b", 0.25, 0.25, 0.2394], ["Te", "8c", 0, 0.2328, 0.4162], ["Te", "8d", 0.2365, 0, 0.6409]], "relaxed_in": "r²SCAN+rVV10", "before_relaxation": {"source": "a calculated one from the Alexandria database", "space_group": "Fmm2", "cell": {"a": 9.032, "b": 10.428, "c": 11.501}, "sites": [["Ag", "4a", 0, 0, 0], ["Cu", "4a", 0, 0, 0.4917], ["Sn", "8b", 0.25, 0.25, 0.2347], ["Te", "8c", 0, 0.2338, 0.3973], ["Te", "8d", 0.2339, 0, 0.6224]]}}, "values": {"formation_energy_eV_per_atom": -0.093, "energy_above_hull_meV_per_atom": 109, "cohesive_energy_eV_per_atom": 3.12, "band_gap_eV": 0.0, "states_at_fermi_level_per_eV_per_atom": 0.21, "unenhanced_sommerfeld_coefficient_mJ_per_K2_per_mol_of_atoms": 0.48, "density_g_per_cm3": 6.17, "volume_Å3_per_atom": 30.91, "magnetic_order": "none", "formation_energy_with_spin_orbit_eV_per_atom": -0.087, "band_gap_with_spin_orbit_eV": 0.0, "states_at_fermi_level_with_spin_orbit_per_eV_per_atom": 0.19, "dimensions_of_bonding": 3, "is_polar": true, "nearest_neighbours_Å": {"Cu–Te": 2.55, "Ag–Te": 2.76, "Sn–Te": 2.87}, "neighbours": {"Ag": "4 Te (2 at 2.76 and 2 at 2.99 Å) [AgTe₄, with angles of 99, 116 and 146°]", "Cu": "4 Te (2 at 2.55 and 2 at 2.65 Å) [CuTe₄, with angles of 101, 111 and 141°]", "Sn": "4 Te (2 at 2.87 and 2 at 2.89 Å) [SnTe₄, with angles of 101, 102, 105 and 138°]", "Te1": "1 Cu at 2.65 Å, 2 Sn at 2.89 Å and 1 Ag at 2.99 Å", "Te2": "1 Cu at 2.55 Å, 1 Ag at 2.76 Å and 2 Sn at 2.87 Å"}, "lowest_mixture_of_other_formulas": [{"formula": "AgSnTe2", "space_group": "R-3m", "share_of_atoms": 0.5, "formation_energy_eV_per_atom": -0.208, "structure_is_by_analogy": true}, {"formula": "Cu5Sn2Te7", "space_group": "C2", "share_of_atoms": 0.35, "formation_energy_eV_per_atom": -0.16, "structure_is_from": "the Materials Project"}, {"formula": "SnTe", "space_group": "Fm-3m", "share_of_atoms": 0.15, "formation_energy_eV_per_atom": -0.283, "structure_is_from": "the Materials Project"}], "energy_above_that_mixture_meV_per_atom": 109}, "notes_on_the_results": {"notes": ["Through its 4 Te, Ag shares corners with 4 Cu and 8 Sn. Through its 4 Te, Cu shares corners with 4 Ag and 8 Sn. Through its 4 Te, Sn shares corners with 4 Ag, 4 Cu and 4 Sn (Sn–Te–Sn 100 to 138°).", "No lower state came from starting with parallel spins.", "It has no gap, as the valence and conduction bands overlap, by at least 0.62 eV.", "With spin–orbit coupling it has no gap, as the valence and conduction bands overlap by at least 0.44 eV. Without it there is none, as they overlap by at least 0.62 eV. The two overlaps come from different k-points, so a change in them needn't all be the coupling's."], "on_the_method": {"known_error": "On compounds with a large volume per atom in our tests, it missed measured formation enthalpies by 0.06 eV per atom and volumes by 1.7% on average. Its competing phases and elements may have used any of our builds. Put on one zero, their energies agreed within 0.13 meV per atom in nine of ten, but about one magnetic run in fifty ended in another state."}}, "run_times": {"relaxation_and_ground_state": ["The learned potential PET-MAD, first guess at the structure, which DFT may not use (8 atoms): 10 s on 4 vCPUs (AMD EPYC).", "r²SCAN+rVV10 single point, 4 runs (8 atoms): from 14 s (5×5×5 k-mesh, light settings) to 20 s (5×5×5 k-mesh, spin-polarised, light settings) on 4 vCPUs (AMD EPYC), summing to 69 s.", "r²SCAN+rVV10 single point (8 atoms, 384 k-points): 14 s on 16 vCPUs (AMD EPYC).", "r²SCAN+rVV10 relaxation (8 atoms, 72 k-points, 8 steps): 30 s on 4 vCPUs (AMD EPYC).", "r²SCAN+rVV10 relaxation (8 atoms, 192 k-points, 8 steps): 27 s on 16 vCPUs (AMD EPYC).", "r²SCAN+rVV10 single point with band energies, 4 runs (8 atoms, 6×6×6 k-mesh): from 13 s (bands at 39 k-points) to 24 s (bands at 538 k-points) on 16 vCPUs (AMD EPYC), summing to 66 s.", "r²SCAN+rVV10 single point with density of states (8 atoms, 105 k-points, 840-point k-mesh for the density of states): 16 s on 16 vCPUs (AMD EPYC).", "r²SCAN+rVV10+SOC single point with density of states (8 atoms, 105 k-points, 840-point k-mesh for the density of states): 53 s on 16 vCPUs (AMD EPYC).", "r²SCAN+rVV10+SOC single point with band energies (8 atoms, 105 k-points, bands at 13 k-points): 17 s on 16 vCPUs (AMD EPYC).", "Together these used 59 vCPU-minutes."]}}